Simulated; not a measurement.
{"formula": "Cs2WSe4", "space_group": "Pnma", "property": "large polarons", "method": {"name": "r²SCAN+rVV10, by Fröhlich's model and Feynman's solution of it, from the band masses, the Born charges and the vibrations at Γ, with the response to a field in r²SCAN", "program": "dft", "known_error": "In our tests on six simple semiconductors and halides, the electrons' coupling lay within 20% of the value that follows from measurements in five (listed by Devreese, arXiv:cond-mat/0004497) and was half of it in CuCl (whose measured phonon we took from memory), and holes, edges of d or f bands and compounds of Pb, Bi or Po weren't tested."}, "notes": ["Spin–orbit coupling is left out. Where an edge is made of the levels of W or Se, other than s levels, it can change that carrier's mass severalfold, and the other values change with the mass.", "Masses are in electron masses, at the polar phonons' energy from each band edge, and α is the Fröhlich coupling. The model leaves out short-range forces, which can trap a carrier whatever its α.", "Here k is in the reciprocal vectors of the cell that is given.", "The remaining notes are on the crystal's structure and ground state.", "The gap in r²SCAN+rVV10 is typically 20 to 30% too narrow, by our tests."], "caution": "Some of these results are doubtful; see the notes after them.", "structure": {"cell": {"a": 10.355, "b": 7.457, "c": 13.093}, "sites": [["Cs", "4c", 0.041, 0.25, 0.1624], ["Cs", "4c", 0.3403, 0.25, 0.8954], ["W", "4c", 0.249, 0.25, 0.5789], ["Se", "4c", 0.2087, 0.25, 0.405], ["Se", "4c", 0.4701, 0.25, 0.6114], ["Se", "8d", 0.1555, 0.5014, 0.6509]], "relaxed_in": "r²SCAN+rVV10", "starting_structure": "a calculated one from the Open Quantum Materials Database"}, "values": {"electron_frohlich_coupling": null, "electron_polaron_binding_meV": null, "electron_polaron_mass_m_e": null, "hole_frohlich_coupling": null, "hole_polaron_binding_meV": null, "hole_polaron_mass_m_e": null, "mean_longitudinal_polar_phonon_meV": null}, "ground_state": {"method": "r²SCAN+rVV10", "program": "dft", "energy_above_hull_meV_per_atom": 0, "magnetic_order": "none"}, "notes_on_the_results": {"notes": ["A polar vibration is so soft that the coupling depends on small errors in the forces. The lowest polar one lies at 27 cm⁻¹, and its kinetic energy is 39% Se, 38% Cs and 23% W. Adding (2.5 meV)² to the square of each vibration's energy changes the coupling by more than our limit of 8%.", "ε∞ is 4.40 and ε₀ is 6.78, and 1/ε∞ − 1/ε₀, as a mean over directions, is 0.0800. The longitudinal polar modes that screen most lie between 7 and 40 meV. One mean stands for them only roughly. Of all this, only ε∞ counts as a value.", "Electrons, at Γ: the conductivity mass is 1.1, and α uses ⟨√m⟩² = 1.1. Summed over the polar modes, α is 3.01, and with a mean phonon of 12 meV the length √(ħ/2mω) is 16.7 Å. The polaron is bound by 37.7 meV, and its mass is 2.1. Another valley at the zone-boundary point k = (0, 0.5, 0.5), 0.15 eV further from the gap, is left out. None of these numbers for the electrons counts as a value, since they rest on that soft vibration.", "Holes, at Γ: the conductivity mass is 1.5, and α uses ⟨√m⟩² = 1.8. Summed over the polar modes, α is 3.74, and with a mean phonon of 12 meV the length √(ħ/2mω) is 13.4 Å. The polaron is bound by 47.6 meV, and its mass is 5.3. With the band's anisotropy, the coupling is taken to add to the polaron's mass as α = 4.80 would in a round band. By direction and band, the masses run from about 0.71 to 7.7 or more, so one mass stands for them only roughly. None of these numbers for the holes counts as a value, since they rest on that soft vibration.", "The lowest vibration at Γ, at 18 cm⁻¹, is too near zero to tell whether the crystal would distort."]}, "run_times": {"this_property": ["r²SCAN+rVV10 finite-difference Γ-point phonons with their ground state (28 atoms, 16 k-points): 14 s on one H100 GPU.", "r²SCAN DFPT permittivity and Born charges with their ground state (28 atoms, 16 k-points, further k-points of its own for the field's response): 3.7 min on 16 vCPUs (Intel Xeon).", "r²SCAN+rVV10 single point with band energies, 4 runs (28 atoms, 12 k-points): from 6 s (bands at 4 k-points) to 2.2 min (bands at 56 k-points) on 16 vCPUs, summing to 2.7 min.", "Together these used 1.7 vCPU-hours and 14 s of an H100."]}}